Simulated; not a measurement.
{"material": "amorphous SiO₂/largely crystalline HfO₂ with an oxide layer of Zr, at 10.9×10¹⁴ cations/cm²", "family": "thinner and thicker dipole layers between amorphous silica and largely crystalline hafnia", "design": {"dopant": "Zr", "codopant": null, "share": 50, "cations": 12}, "added_cations_1e14_per_cm2": {"Zr": 10.88}, "method": "Learned potentials made this structure. NEP89 quenched the two films, and PET-MAD relaxed them, and then, with every mass set to 25 u, melted the middle of the stack at 5000 K, held it at 3200 K for 4.5 ps, cooled it to 1400 K in 9 ps and then to 100 K, and relaxed it. r²SCAN at 500 eV (PAW, Γ point, dipole correction) then relaxed it for up to 12 steps, towards 0.12 eV/Å. Atoms tagged 0 stayed where the potentials put them, and those tagged 2 moved as one body. The undoped stacks' and crystalline oxides' values were calculated beforehand in the DFT code, with the same PAW files. A threshold shift is the vacuum step of a blank, which is the same stack with a layer of HfO₂, less this stack's. The blank's layer has as many cations as this one. What HSE06 adds to the blank is taken from a blank with eight. No cell was tested for whether bonds still join the silica to the hafnia.", "check_against_measurements": "At this dose the method failed its check. With La, Al and Y, mean shifts from the blank were 0.37 V off, where predicting no shift gives 0.29, though the three came out in the measured order. From the stack with no layer, which wasn't the check's zero, they were 0.20 V off. The measured values were interpolated or scaled from other doses, and the other elements and quantities are unchecked at this one. No measured shift was compared for Zr.", "limits": "There is no silicon channel, gate metal or fixed charge, and the layer was put at the interface by hand. The potentials have no explicit long-range electrostatics. PET-MAD's energies favour large dipoles more than r²SCAN's do, so it probably exaggerates differences between layers. The slab's free faces can set its gap. The melt's height is fixed by an assumed volume for each oxide, which the added thickness mostly repeats.", "note": "This is one small glass. Its step scatters from glass to glass by 0.6 to 1.2 V, depending on the layer, so only the mean of many is a prediction. A state's shares are as the DFT code divides it among the atoms, and another division would give other shares.", "zero_of_the_shifts": "The blank only adds HfO₂ to HfO₂, which should shift nothing, yet its vacuum step lies 0.41 ± 0.05 V from that of the stack with no layer, for an unknown cause. So the zero of these shifts is unsure by about that much, and those from the blank were mostly more negative than the measured ones. This layer's mean shift is negative from the blank and positive from the stack with no layer, so the calculation doesn't show which way it moves a threshold.", "threshold_shift_of_all_cells_V": {"mean": -0.118, "standard_error": 0.066, "cells": 128, "mean_from_the_stack_with_no_layer": 0.292}, "r2SCAN": {"vacuum_step_hafnia_less_silica_eV": -2.239, "slab_gap_eV": 4.119, "highest_filled_state_shares": {"O": 0.96, "Si": 0.03, "Hf": 0.0, "Zr": 0.01}, "lowest_empty_state_shares": {"O": 0.35, "Si": 0.0, "Hf": 0.13, "Zr": 0.52}, "threshold_shift_V": 0.463, "largest_force_left_eV_per_angstrom": 0.576, "dopants": {"Zr": {"effective_coordination_number": 5.24, "oxygen_bond_angstrom": 2.072, "share_of_its_oxygens_on_Si": 0.34, "share_of_its_oxygens_on_Hf": 0.44}}, "Si_O_Si_bridges": 41, "oxygens_on_one_Si": 14, "O_O_bonds": 0}, "structure_from_the_learned_potentials": {"cell_angstrom": [10.5, 10.5, 31.0], "elements": "O Si O Si O O O O O O Si O Si O O O O Si O Si O O O Si O O Si O O O O Si Si Si O O Si O Si O O O O O O O Si Si Si O Si O Si Si O Si O O O O Si O Si Si O O O O O O Si O O Hf O O O O O O O Hf O O Hf O O Hf Hf Hf Hf O O O O O Hf O O O O O Hf O Hf Hf Hf O Hf O Hf Hf O O O Hf O Hf Hf O O O O Hf O O O O O O Hf O O Hf O O Hf O O Hf Hf O O O O Zr O O Zr Zr Zr O O Zr O Zr Zr O Zr O O O Zr O O O O O Zr O Zr O O Zr O O O O O O", "tags": "100011000101101101011011100110011111000111001110001001111000010000000100112112122211122211122211212112212121122112112112212212222112221121122211111111111111111111111111111111111111", "positions_angstrom": [[3.166, 2.371, 11.918], [8.499, 0.38, 6.712], [6.005, 5.307, 8.304], [9.253, 5.872, 7.247], [0.878, 5.224, 13.525], [7.117, 3.511, 9.991], [2.183, 1.842, 8.493], [8.112, 10.235, 8.155], [0.698, 2.908, 6.572], [6.244, 8.98, 9.611], [9.8, 2.844, 7.42], [9.788, 5.622, 10.715], [1.003, 1.993, 9.606], [5.594, 0.103, 7.686], [2.516, 5.894, 10.883], [2.887, 10.38, 12.572], [1.512, 9.627, 8.161], [6.293, 7.887, 10.804], [10.091, 1.973, 8.756], [8.88, 6.817, 10.158], [4.593, 4.023, 13.324], [7.318, 10.379, 5.7], [6.812, 0.949, 10.027], [4.564, 3.209, 11.911], [2.873, 10.295, 16.386], [7.854, 5.862, 6.415], [1.434, 7.113, 6.398], [8.672, 3.163, 17.393], [2.773, 8.4, 10.111], [1.994, 0.681, 6.132], [9.397, 4.352, 7.786], [2.8, 9.071, 13.514], [2.074, 1.177, 12.092], [8.189, 3.525, 15.836], [1.421, 9.12, 14.356], [6.894, 8.545, 12.17], [5.011, 2.874, 6.497], [5.503, 6.865, 6.197], [4.252, 7.87, 6.205], [4.862, 7.218, 11.096], [2.731, 7.721, 12.632], [1.291, 0.831, 10.696], [9.069, 6.907, 8.51], [4.816, 9.271, 5.489], [9.261, 8.064, 11.194], [4.644, 3.965, 10.412], [7.164, 2.204, 10.977], [2.5, 8.381, 8.553], [2.096, 2.129, 6.888], [8.59, 2.023, 6.69], [3.26, 7.281, 11.183], [5.71, 4.23, 5.916], [5.738, 3.947, 9.181], [8.518, 6.72, 15.291], [8.411, 5.062, 15.319], [8.467, 8.455, 12.599], [10.032, 6.939, 16.005], [1.685, 7.072, 8.017], [0.053, 6.23, 6.279], [9.991, 10.393, 6.406], [1.025, 9.971, 6.631], [6.637, 3.003, 15.895], [6.66, 10.376, 8.868], [6.28, 5.552, 6.703], [3.852, 8.416, 7.672], [5.303, 1.534, 5.615], [3.381, 3.003, 6.463], [5.571, 2.79, 8.042], [1.128, 8.597, 5.803], [2.897, 0.141, 19.86], [5.718, 0.02, 6.063], [2.946, 6.941, 5.712], [1.062, 7.952, 21.289], [8.09, 9.367, 20.241], [6.389, 9.307, 23.691], [8.503, 2.013, 11.868], [4.547, 0.141, 21.818], [6.386, 4.06, 23.693], [3.056, 8.048, 19.63], [8.139, 3.734, 25.503], [8.139, 8.986, 25.504], [4.637, 5.175, 23.986], [4.165, 8.973, 14.368], [1.16, 0.214, 21.78], [9.924, 1.532, 21.339], [9.888, 9.308, 23.688], [1.145, 1.292, 25.451], [8.137, 10.423, 23.978], [1.183, 3.799, 19.371], [2.912, 1.557, 21.382], [8.126, 3.943, 19.462], [9.891, 1.334, 23.497], [4.639, 1.292, 25.45], [2.885, 4.061, 23.693], [6.424, 5.333, 19.885], [1.107, 0.085, 18.099], [4.639, 10.422, 23.979], [4.672, 7.918, 21.541], [1.136, 3.732, 25.511], [7.482, 7.441, 16.305], [1.226, 2.584, 17.757], [6.388, 6.584, 23.501], [2.887, 7.838, 25.083], [8.081, 8.029, 21.722], [2.887, 2.585, 25.078], [4.636, 4.237, 20.019], [9.888, 2.588, 25.079], [1.104, 5.544, 21.954], [1.196, 9.399, 19.871], [1.133, 8.985, 25.505], [1.138, 5.173, 23.986], [9.856, 6.61, 21.422], [6.421, 0.08, 20.144], [2.89, 1.338, 23.491], [8.223, 0.24, 21.856], [2.784, 6.746, 21.412], [4.634, 3.732, 25.507], [6.441, 6.773, 21.375], [4.725, 9.4, 20.13], [9.891, 4.057, 23.692], [8.131, 1.295, 25.448], [3.137, 2.772, 19.5], [1.144, 6.545, 25.455], [1.137, 10.424, 23.978], [9.431, 7.819, 19.639], [2.892, 6.588, 23.499], [2.886, 9.313, 23.696], [9.887, 6.584, 23.501], [8.14, 6.544, 25.456], [10.053, 5.21, 19.793], [6.439, 1.632, 21.395], [6.386, 1.335, 23.492], [4.639, 8.982, 25.504], [6.389, 7.836, 25.083], [8.106, 2.756, 21.277], [6.317, 2.845, 19.285], [9.888, 7.84, 25.08], [4.576, 5.397, 21.742], [4.704, 7.828, 17.466], [6.386, 2.587, 25.076], [8.14, 5.174, 23.983], [4.638, 6.542, 25.46], [6.215, 0.128, 15.92], [4.704, 2.704, 21.482], [8.993, 9.858, 13.174], [4.712, 3.932, 15.349], [0.892, 1.592, 13.132], [1.117, 5.392, 17.683], [9.874, 1.235, 17.742], [2.923, 1.314, 17.874], [6.224, 6.399, 17.643], [1.022, 3.357, 10.452], [2.351, 7.266, 16.111], [4.717, 9.419, 16.182], [7.28, 6.663, 10.386], [6.29, 1.411, 17.402], [1.075, 9.283, 16.296], [6.456, 8.082, 19.634], [1.361, 5.676, 15.372], [2.64, 5.361, 19.885], [4.788, 0.121, 18.155], [5.894, 2.281, 11.995], [9.942, 6.562, 18.131], [8.125, 5.593, 18.109], [1.197, 2.722, 21.205], [8.598, 7.302, 13.782], [9.838, 2.642, 19.526], [9.879, 10.492, 19.91], [0.924, 4.97, 11.533], [9.034, 2.547, 14.883], [9.482, 1.249, 13.432], [5.65, 5.51, 15.961], [8.025, 0.57, 18.102], [2.924, 6.706, 18.02], [10.118, 0.148, 16.04], [4.307, 2.353, 16.791], [0.98, 8.075, 18.151], [8.166, 5.474, 21.818], [2.831, 4.492, 15.671], [4.462, 5.344, 18.239]]}, "structure_after_r2SCAN": {"cell_angstrom": [10.5, 10.5, 31.0], "elements": "O Si O Si O O O O O O Si O Si O O O O Si O Si O O O Si O O Si O O O O Si Si Si O O Si O Si O O O O O O O Si Si Si O Si O Si Si O Si O O O O Si O Si Si O O O O O O Si O O Hf O O O O O O O Hf O O Hf O O Hf Hf Hf Hf O O O O O Hf O O O O O Hf O Hf Hf Hf O Hf O Hf Hf O O O Hf O Hf Hf O O O O Hf O O O O O O Hf O O Hf O O Hf O O Hf Hf O O O O Zr O O Zr Zr Zr O O Zr O Zr Zr O Zr O O O Zr O O O O O Zr O Zr O O Zr O O O O O O", "tags": "100011000101101101011011100110011111000111001110001001111000010000000100112112122211122211122211212112212121122112112112212212222112221121122211111111111111111111111111111111111111", "positions_angstrom": [[3.009, 2.644, 11.926], [8.499, 0.38, 6.712], [6.005, 5.307, 8.304], [9.253, 5.872, 7.247], [0.806, 5.232, 13.47], [7.067, 3.509, 10.052], [2.183, 1.842, 8.493], [8.112, 10.235, 8.155], [0.698, 2.908, 6.572], [6.182, 8.972, 9.543], [9.8, 2.844, 7.42], [9.777, 5.802, 10.803], [0.989, 2.045, 9.567], [5.594, 0.103, 7.686], [2.553, 5.896, 10.966], [3.006, 10.584, 12.342], [1.512, 9.627, 8.161], [6.268, 7.951, 10.781], [10.091, 1.973, 8.756], [8.87, 6.935, 10.122], [4.634, 4.294, 13.104], [7.318, 10.379, 5.7], [6.871, 0.922, 10.066], [4.492, 3.326, 11.809], [2.844, 10.871, 15.988], [7.854, 5.862, 6.415], [1.434, 7.113, 6.398], [8.524, 3.867, 17.228], [2.776, 8.39, 10.111], [1.994, 0.681, 6.132], [9.397, 4.352, 7.786], [2.834, 9.301, 13.312], [2.039, 1.337, 12.043], [8.152, 4.019, 15.646], [1.397, 9.508, 14.026], [6.882, 8.75, 12.056], [5.011, 2.874, 6.497], [5.503, 6.865, 6.197], [4.252, 7.87, 6.205], [4.87, 7.254, 11.155], [2.722, 7.835, 12.628], [1.22, 0.935, 10.704], [9.069, 6.907, 8.51], [4.816, 9.271, 5.489], [9.227, 8.34, 10.912], [4.575, 4.024, 10.316], [7.076, 2.2, 11.041], [2.5, 8.381, 8.553], [2.096, 2.129, 6.888], [8.59, 2.023, 6.69], [3.27, 7.302, 11.199], [5.71, 4.23, 5.916], [5.738, 3.947, 9.181], [8.553, 7.117, 14.95], [8.448, 5.465, 15.006], [8.488, 8.714, 12.329], [10.04, 7.408, 15.676], [1.685, 7.072, 8.017], [0.053, 6.23, 6.279], [9.991, 10.393, 6.406], [1.025, 9.971, 6.631], [6.678, 3.352, 15.582], [6.66, 10.376, 8.868], [6.28, 5.552, 6.703], [3.852, 8.416, 7.672], [5.303, 1.534, 5.615], [3.381, 3.003, 6.463], [5.571, 2.79, 8.042], [1.128, 8.597, 5.803], [2.818, 0.826, 19.445], [5.718, 0.02, 6.063], [2.946, 6.941, 5.712], [1.053, 8.652, 20.866], [8.081, 10.089, 19.843], [6.37, 10.043, 23.28], [8.345, 2.154, 12.06], [4.583, 0.862, 21.378], [6.367, 4.796, 23.282], [3.111, 8.706, 19.237], [8.12, 4.47, 25.093], [8.12, 9.722, 25.094], [4.618, 5.911, 23.575], [4.208, 9.248, 14.144], [1.192, 0.933, 21.42], [9.929, 2.219, 20.935], [9.868, 10.044, 23.277], [1.126, 2.028, 25.04], [8.118, 11.159, 23.567], [1.176, 4.428, 18.943], [2.878, 2.261, 20.979], [8.145, 4.664, 19.204], [9.872, 2.07, 23.086], [4.62, 2.028, 25.04], [2.866, 4.798, 23.282], [6.374, 6.048, 19.474], [0.958, 0.726, 17.636], [4.62, 11.158, 23.568], [4.66, 8.632, 21.199], [1.117, 4.468, 25.1], [7.478, 7.928, 15.839], [1.222, 3.213, 17.285], [6.369, 7.321, 23.091], [2.868, 8.574, 24.672], [8.08, 8.728, 21.326], [2.868, 3.321, 24.667], [4.613, 4.905, 19.647], [9.869, 3.324, 24.668], [1.092, 6.271, 21.556], [1.14, 10.083, 19.464], [1.114, 9.721, 25.094], [1.119, 5.909, 23.575], [9.851, 7.332, 21.018], [6.411, 0.881, 19.567], [2.871, 2.074, 23.08], [8.11, 0.953, 21.445], [2.778, 7.44, 21.009], [4.614, 4.468, 25.096], [6.42, 7.498, 20.968], [4.71, 10.073, 19.746], [9.872, 4.793, 23.281], [8.112, 2.031, 25.038], [3.1, 3.426, 19.085], [1.125, 7.281, 25.044], [1.117, 11.16, 23.567], [9.395, 8.503, 19.224], [2.873, 7.324, 23.088], [2.867, 10.049, 23.285], [9.868, 7.32, 23.09], [8.12, 7.28, 25.046], [10.087, 5.868, 19.437], [6.408, 2.343, 20.963], [6.367, 2.071, 23.082], [4.62, 9.718, 25.094], [6.37, 8.572, 24.672], [8.126, 3.444, 20.919], [6.292, 3.533, 19.018], [9.869, 8.576, 24.67], [4.56, 6.112, 21.344], [4.748, 8.365, 17.079], [6.367, 3.323, 24.665], [8.121, 5.91, 23.573], [4.619, 7.278, 25.05], [6.303, 0.616, 15.741], [4.653, 3.412, 21.122], [9.031, 10.076, 12.962], [4.773, 4.349, 15.103], [0.878, 1.726, 13.124], [1.127, 5.955, 17.316], [9.855, 2.018, 17.015], [2.849, 1.887, 17.494], [6.236, 6.938, 17.241], [0.974, 3.461, 10.318], [2.331, 7.865, 15.809], [4.728, 9.977, 15.862], [7.289, 6.734, 10.432], [6.296, 1.858, 17.266], [1.1, 9.783, 15.95], [6.417, 8.834, 19.3], [1.411, 6.164, 15.09], [2.634, 6.027, 19.502], [4.694, 0.613, 17.798], [5.699, 2.246, 11.923], [9.964, 7.183, 17.786], [8.154, 6.296, 17.801], [1.193, 3.431, 20.829], [8.722, 7.502, 13.406], [9.883, 3.271, 19.12], [9.893, 11.074, 19.714], [0.892, 5.004, 11.488], [9.185, 2.883, 15.099], [9.498, 1.37, 13.536], [5.84, 5.875, 15.65], [8.196, 1.164, 17.714], [2.962, 7.303, 17.669], [10.058, 0.562, 15.507], [4.347, 2.846, 16.519], [1.011, 8.676, 17.815], [8.155, 6.158, 21.352], [2.978, 5.143, 15.431], [4.449, 5.905, 17.823]]}, "run_times": ["melt and quench of 2 cells with the learned potential PET-MAD, 64 runs (180 atoms): 3,702 to 5,894 s each on 4 vCPUs (AMD EPYC, Intel Xeon).", "r²SCAN relaxation, 128 runs (180 atoms): 91 to 1,520 s each on 16 vCPUs (AMD EPYC, Intel Xeon).", "HSE06 single point, 4 runs (180 atoms): 464 to 622 s each on 16 vCPUs (AMD EPYC)."]}